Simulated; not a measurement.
{"formula": "MnH2Te2", "space_group": "C2/m", "property": "orbital make-up of the electronic states", "method": {"name": "r²SCAN+rVV10, with Löwdin's projections of the states", "program": "our DFT code", "known_error": "In our tests on 61 crystals, our DFT code and VASP agreed within 0.05 eV on a centre and 1 point on a share nine times in ten, but another choice of orbitals often changes a share by 10 to 60% of itself, and typically moves a centre by 0.1 eV, or by 0.3 for an early metal's d and 0.7 for a metal's p."}, "notes": ["Our DFT code projects the states on free atoms' orbitals, made orthogonal by Löwdin's method, and our own script averages over energy, so counts and shares are approximate.", "A shell's centre is the mean energy of the middle 80% of its filled states, over all its element's atoms, and its marks are the means around their 10% and 90% points. Its count includes its share of the bonds, so a formally empty shell has one too.", "Energies are from the Fermi level, and states are counted down to −12 eV, or −17 for Te 5s and Te 5p. A shell may have gaps between its marks, so its centre is a mean and needn't be a level. Weight in a distant band can pull a mark far out, and the centre too.", "Densities of states are of both spins, and are converged to about 5%, except beside narrow peaks and in dips. Those at the Fermi level are averaged over about 0.1 eV, so beside a steep edge they take in its tail.", "The rest of the states lies in shells that aren't named, such as most elements' outer s, or in no orbital, as between the atoms. Most metals' empty p shells aren't projected on, so their neighbours' counts and shares take in part of that weight.", "These states are calculated without spin–orbit coupling, which would split Te 5p.", "The remaining notes are on the crystal's structure and ground state.", "r²SCAN+rVV10 can give a metal moments that are too large, or that the real one lacks, and can choose the wrong order."], "caution": "The crystal's structure or ground state is in some doubt; see the notes after the results.", "structure": {"cell": {"a": 6.543, "b": 3.801, "c": 9.179, "beta": 90.88}, "sites": [["Mn", "2a", 0, 0, 0], ["H", "4i", 0.0433, 0, 0.5269], ["Te", "4i", 0.331, 0, 0.8284]], "relaxed_in": "r²SCAN+rVV10", "starting_structure": "a calculated one from the Alexandria database"}, "values": {"filled_shells": {"Mn 3d": {"electrons_per_atom": 5.5, "centre_eV": -3.52, "lower_mark_eV": -4.7, "upper_mark_eV": -2.0}, "H 1s": {"electrons_per_atom": 1.0, "centre_eV": -6.12, "lower_mark_eV": -6.4, "upper_mark_eV": -5.7}, "Te 5s": {"electrons_per_atom": 1.9, "centre_eV": -11.34, "lower_mark_eV": -12.3, "upper_mark_eV": -8.3}, "Te 5p": {"electrons_per_atom": 4.4, "centre_eV": -2.86, "lower_mark_eV": -4.9, "upper_mark_eV": -1.0}}, "states_at_the_fermi_level_per_eV_per_atom": 0.22, "mean_states_per_eV_per_atom_in_ranges_from_the_fermi_level": {"−1.5 to 0 eV": 0.27, "−0.3 to 0 eV": 0.19, "0 to 0.3 eV": 0.22, "0 to 1.5 eV": 0.42}, "shares_at_the_fermi_level_percent": {"Te 5p": 73, "Mn 3d": 22, "Te 5s": 1, "the rest": 4}, "states_at_the_fermi_level_per_eV_per_atom_of_its_element": {"Mn 3d": 0.25, "H 1s": 0.001, "Te 5s": 0.006, "Te 5p": 0.41}}, "ground_state": {"method": "r²SCAN+rVV10", "program": "our DFT code", "energy_above_hull_meV_per_atom": 42, "magnetic_order": "ferromagnetic", "kind_of_order_is_decided_in_this_method": false}, "notes_on_the_results": {"notes": ["Within 1.5 eV of the Fermi level the density of states, per eV and atom and averaged over about 0.1 eV, is highest (0.83) at the upper end of that range. Within 1.5 eV of the Fermi level it is lowest (0.11) at −0.35 eV.", "The remaining notes are on the crystal's structure and ground state.", "The magnetic order is undecided, since the lowest states are too close to rank with confidence."]}, "run_times": {"this_property": ["Our DFT code, r²SCAN+rVV10 single point with density of states (5 atoms, 484 k-points, 2,800-point k-mesh for the density of states, spin-polarised): 24 s on 16 vCPUs (AMD EPYC)."]}}